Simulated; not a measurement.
{"formula": "Al2O3", "space_group": "Cmcm", "property": "electric field gradients and quadrupole couplings", "method": {"name": "r²SCAN", "program": "dft", "known_error": "In our tests on 74 crystals, 83 quadrupole couplings of various elements lay typically 10% from the measured ones, and within 25% four times in five, though small ones can be far off."}, "notes": ["The gradients are for atoms at rest. Vzz is the tensor's principal value of largest size. A coupling is the size of eQVzz/h, for the isotope's tabulated quadrupole moment Q (Stone, IAEA, INDC(NDS)-0833, 2021). A site's number counts its element's sites in the structure's order.", "The remaining notes are on the crystal's structure and ground state.", "The gap in r²SCAN is typically 20 to 30% too narrow, by our tests."], "values": {"sites": {"Al1": {"Vzz_1e21_V_per_m2": 1.59, "asymmetry": 0.13, "Vzz_axis": "towards a neighbouring O", "isotope": "27Al", "quadrupole_coupling_size_MHz": 5.63, "highest_NQR_line_MHz": 1.68}, "Al2": {"Vzz_1e21_V_per_m2": 3.31, "asymmetry": 0.38, "Vzz_axis": "along c", "isotope": "27Al", "quadrupole_coupling_size_MHz": 11.7, "highest_NQR_line_MHz": 3.42}, "O1": {"Vzz_1e21_V_per_m2": -1.71, "asymmetry": 0.61, "isotope": "17O", "quadrupole_coupling_size_MHz": 1.06, "highest_NQR_line_MHz": 0.298}, "O2": {"Vzz_1e21_V_per_m2": -6.75, "asymmetry": 0.2, "isotope": "17O", "quadrupole_coupling_size_MHz": 4.18, "highest_NQR_line_MHz": 1.24}}}, "structure": {"cell": {"a": 2.648, "b": 8.848, "c": 6.977}, "sites": [["Al", "4a", 0, 0, 0], ["Al", "4c", 0, 0.2456, 0.25], ["O", "4c", 0, 0.893, 0.25], ["O", "8f", 0, 0.3656, 0.5782]], "relaxed_in": "r²SCAN", "starting_structure": "a calculated one from the Open Quantum Materials Database"}, "ground_state": {"method": "r²SCAN", "program": "dft", "energy_above_hull_meV_per_atom": 294, "magnetic_order": "none"}, "notes_on_the_results": {"notes": ["By Löwdin's projections, Al1's p orbital along the axis of Vzz holds 0.43 electrons, and the two across it 0.42 each on average; Al2's p orbital along the axis of Vzz holds 0.37 electrons, and the two across it 0.42 each on average. These counts move charge from anions to cations, so they compare only between sites with like neighbours, and to about 0.03 electron. In our tests an imbalance of under 0.2 electron followed the gradient poorly.", "The remaining notes are on the crystal's structure and ground state.", "The crystal lies 294 meV per atom above another structure of this formula, a measured one (COD 2300448) in space group R-3c."]}, "run_times": {"this_property": ["r²SCAN single point with electric field gradients (10 atoms, 450 k-points): 5 s on 4 vCPUs (AMD EPYC).", "r²SCAN single point (10 atoms, 450 k-points): 8 s on 4 vCPUs (AMD EPYC).", "Together these used 52 vCPU-seconds."]}}